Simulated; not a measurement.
{"material": "Ru₂Si on AlGaSb₂(110)", "family": "semiconductors under one contact", "design": {"semiconductor": "AlGaSb2", "face": "(110)", "contact": "Ru2Si"}, "name": "Ru₂Si on AlGaSb₂(110)", "semiconductor": "AlGaSb2", "semiconductor_face": "(110)", "contact": "Ru2Si", "contact_structure": "Co₂Si type", "contact_space_group": "Pnma", "spin": "none, so any magnetic order is left out", "terminating_element": null, "segregated_element": null, "method": "Periodic cells of alternating semiconductor and contact, each with two interfaces and its own orientation of the contact, which takes the strain. The learned potential PET-MAD chose each cell's endings and arrangement. Our DFT code then relaxed all but the semiconductor's middle in r²SCAN (PAW, 480 eV). A barrier joins r²SCAN's Fermi level to the bulk's HSE06 band edges through the electrostatic potential in that middle, with spin–orbit coupling in the valence edge. It and the interface energy are means of the cell's two interfaces. The interface energy is against the bulk semiconductor and the strained contact, whose strain energy is the learned potential's, at the chemical potentials given, which are in the middle of any range that is left free, and against the pure element for any added atoms. That with no reservoir has each cell at the potentials that favour it least, of those that the two crystals allow with the difference between the two mixed elements held as given. A relaxation has settled once its forces are under 0.12 eV/Å and the next step promises under 0.03 eV, or once they are under 0.35 eV/Å and two steps have gained under 0.03 eV.", "check_against_measurements": {"summary": "The calculated electron barriers were compared with 84 published values, for cleanly laid metals and a few silicides on 16 semiconductors, and their difference between two semiconductors under one contact was 0.42 eV off (root mean square), or 0.38 eV without two partly finished cases. Diamond, SiC, GaN and ZnO were then set aside, as their barriers had been 0.6 to 1.2 eV off in separate checks of changing the contact, and on the other eleven it was 0.30 eV off, against 0.58 eV for predicting none, with barriers that were 0.16 eV too low on average, and nearly 0.4 eV on ZnS, ZnTe and CdTe. The difference between two contacts on one III–V crystal was worse than predicting none, and so was that between two nitrides or other such compounds on Si or Ge. On Ge, counting a later comparison, six of the seven contacts that were calculated under 0.35 eV measure 0.49 to 0.60. The ordered alloys, InAs, GaSb, AlSb, AlP, BP, BAs, BeTe, CdSe, the polar faces of CdS, compound contacts on any of these but Si and Ge, hole barriers, interface energies and the effect of changing the face are unchecked.", "properties": {"electron barrier": {"bar": "missed, with an error in a change of 0.42 eV, against a bar of 0.40 and 1.50 for predicting no change, once two partly finished cases are counted", "least_change_taken_as_resolved": "0.45 eV"}}, "failed": {"a barrier's change between two contacts on one III–V crystal": "an error in a change of 0.22 eV, against a bar of 0.40 and 0.17 for predicting no change", "a barrier's change between two nitrides or other such compounds on Si or Ge": "an error in a change of 0.36 eV, against a bar of 0.40 and 0.26 for predicting no change"}}, "notes": ["every interface is clean and at 0 K; the search lets the outer 3 to 4 Å of each crystal mix, which for a reactive metal can take up most or all of the contact, as that may be only 11 Å thick", "the search is short and can miss the lowest arrangement, and the barriers have no image lowering or band bending", "the k-mesh is shifted to leave out the zone's centre, so states at a band's very edge aren't sampled; a negative barrier means that the Fermi level lies in the band, and its size is rough", "VASP supplied the band edges' small steps from the k-mesh to the true extrema, and the spin–orbit shift", "the two mixed elements' chemical potentials differ as the energies of formation of AlSb and GaSb do, or as nearly as the contact allows", "AlGaSb₂ is an ordered crystal, which stands for the alloy with equal parts", "a parent compound's calculated gap is 0.2 to 0.4 eV too narrow, so this crystal's is probably narrower than the real alloy's"], "caution": "Some of these results are doubtful; see the notes after them.", "electron_barrier_eV": 0.42, "hole_barrier_eV": 0.43, "hse06_band_gap_eV": 0.85, "interface_energy_J_per_m2": 0.83, "interface_energy_with_no_reservoir_J_per_m2": 0.94, "values_are": "means over the cells", "cells_without_a_result": 0, "barrier_standard_error_eV": 0.08, "barrier_standard_error_is": "from the 0.14 eV by which such a contact's cells usually scatter", "chemical_potentials_against_the_elements_eV": {"Al": -0.3, "Ga": -0.23, "Sb": -0.23, "Ru": -0.3, "Si": -0.6}, "cells": [{"contact_face": "(101)", "contact_strains_percent": [2.4, -4.0], "area_angstrom2": 107.2, "formula": "Al29Ga26Ru68Sb52Si36", "electron_barrier_eV": 0.38, "hole_barrier_eV": 0.47, "interface_energy_J_per_m2": 0.79, "k_mesh": [4, 2, 1], "largest_force_eV_per_angstrom": 0.111, "relaxation_settled": true, "thickest_mixed_layer_angstrom": 1.7, "contact_atoms": 104, "contact_atoms_over_3.6_angstrom_from_the_semiconductors": 63, "structure_from_the_learned_potential": {"lattice_angstrom": [[8.716, 0.0, 0.0], [0.0, 12.304, 0.0], [-3.481, 1.915, 41.208]], "species": ["Si", "Ru", "Ru", "Ru", "Si", "Si", "Ru", "Ru", "Ru", "Ru", "Ru", "Ru", "Si", "Si", "Si", "Si", "Si", "Si", "Ru", "Ru", "Si", "Ru", "Ru", "Si", "Si", "Ru", "Ru", "Ru", "Al", "Ru", "Ru", "Ru", "Al", "Sb", "Al", "Ru", "Al", "Al", "Sb", "Sb", "Sb", "Ga", "Sb", "Sb", "Ga", "Sb", "Sb", "Ga", "Ga", "Sb", "Al", "Sb", "Al", "Al", "Al", "Sb", "Sb", "Sb", "Sb", "Ga", "Sb", "Ga", "Sb", "Ga", "Ga", "Sb", "Al", "Sb", "Al", "Sb", "Al", "Sb", "Al", "Ga", "Sb", "Ga", "Sb", "Ga", "Sb", "Ga", "Sb", "Sb", "Al", "Sb", "Al", "Sb", "Al", "Sb", "Al", "Ga", "Sb", "Ga", "Sb", "Ga", "Sb", "Ga", "Sb", "Sb", "Al", "Sb", "Al", "Sb", "Al", "Sb", "Al", "Ga", "Sb", "Ga", "Sb", "Ga", "Sb", "Ga", "Sb", "Sb", "Al", "Al", "Sb", "Al", "Sb", "Sb", "Al", "Ga", "Sb", "Sb", "Ga", "Ga", "Sb", "Sb", "Ga", "Sb", "Sb", "Ga", "Al", "Sb", "Al", "Al", "Sb", "Ga", "Al", "Ru", "Ru", "Ru", "Si", "Ru", "Ru", "Si", "Si", "Ru", "Ru", "Ru", "Si", "Ru", "Si", "Si", "Si", "Si", "Si", "Ru", "Ru", "Ru", "Ru", "Ru", "Ru", "Si", "Ru", "Si", "Ru", "Ru", "Si", "Ru", "Ru", "Ru", "Ru", "Ru", "Ru", "Si", "Si", "Si", "Ru", "Ru", "Ru", "Ru", "Ru", "Ru", "Ru", "Ru", "Ru", "Si", "Si", "Si", "Si", "Si", "Si", "Ru", "Ru", "Ru", "Ru", "Ru", "Ru", "Ru", "Ru", "Ru", "Si", "Si", "Si", "Ru", "Ru", "Ru", "Ru", "Ru", "Ru"], "cartesian_positions_angstrom": [[7.041, 11.51, -18.539], [8.422, 9.459, -18.485], [8.451, 5.353, -18.513], [8.397, 1.227, -18.496], [7.125, 7.4, -18.416], [7.131, 3.295, -18.359], [1.608, 3.241, -18.428], [1.658, 7.544, -18.364], [1.546, 11.467, -18.347], [5.723, 5.33, -18.286], [5.729, 9.435, -18.265], [5.676, 1.309, -18.222], [3.907, 11.515, -17.957], [4.026, 3.308, -17.939], [4.07, 7.395, -17.919], [1.657, 5.35, -17.247], [1.537, 1.32, -17.028], [1.375, 9.505, -16.749], [8.344, 11.47, -16.446], [3.735, 9.399, -16.523], [7.191, 5.401, -16.382], [8.625, 7.39, -16.359], [8.626, 3.195, -16.266], [7.023, 9.422, -16.258], [7.018, 1.216, -16.247], [5.484, 11.507, -16.227], [5.709, 7.37, -16.188], [5.791, 3.37, -16.127], [4.127, 1.402, -16.018], [2.78, 3.758, -15.898], [2.8, 6.872, -15.88], [2.361, 11.819, -15.721], [0.884, 5.341, -14.82], [4.485, 5.234, -14.617], [1.729, 1.962, -14.594], [2.074, 9.149, -14.391], [4.416, 8.18, -14.249], [8.574, 7.981, -14.02], [4.13, 10.974, -14.024], [0.42, 11.128, -13.996], [7.339, 3.448, -13.933], [8.716, 5.831, -12.307], [6.507, 7.853, -12.218], [2.159, 7.751, -12.084], [4.362, 6.105, -12.025], [6.533, 1.446, -11.935], [2.114, 1.643, -11.921], [4.257, 0.07, -11.774], [0.019, 0.042, -11.683], [8.669, 4.672, -9.877], [6.553, 9.182, -9.87], [4.396, 4.625, -9.821], [2.22, 9.18, -9.818], [6.553, 3.05, -9.817], [2.152, 3.191, -9.79], [4.381, 10.735, -9.724], [0.026, 10.674, -9.693], [2.18, 1.572, -7.653], [6.53, 7.702, -7.649], [8.702, 6.174, -7.637], [2.189, 7.674, -7.63], [4.37, 6.154, -7.622], [6.547, 1.548, -7.622], [0.01, 12.318, -7.595], [4.36, 0.024, -7.592], [8.716, 10.772, -5.448], [6.537, 9.228, -5.448], [8.716, 4.62, -5.448], [6.537, 3.076, -5.448], [4.358, 10.772, -5.448], [2.179, 9.228, -5.448], [4.358, 4.62, -5.448], [2.179, 3.076, -5.448], [8.716, 0.0, -3.269], [6.537, 7.684, -3.269], [8.716, 6.152, -3.269], [6.537, 1.532, -3.269], [4.358, 0.0, -3.269], [2.179, 7.684, -3.269], [4.358, 6.152, -3.269], [2.179, 1.532, -3.269], [8.716, 10.772, -1.09], [6.537, 9.228, -1.09], [8.716, 4.62, -1.09], [6.537, 3.076, -1.09], [4.358, 10.772, -1.09], [2.179, 9.228, -1.09], [4.358, 4.62, -1.09], [2.179, 3.076, -1.09], [8.716, 0.0, 1.09], [6.537, 7.684, 1.09], [8.716, 6.152, 1.09], [6.537, 1.532, 1.09], [4.358, 0.0, 1.09], [2.179, 7.684, 1.09], [4.358, 6.152, 1.09], [2.179, 1.532, 1.09], [8.716, 10.772, 3.269], [6.537, 9.228, 3.269], [8.716, 4.62, 3.269], [6.537, 3.076, 3.269], [4.358, 10.772, 3.269], [2.179, 9.228, 3.269], [4.358, 4.62, 3.269], [2.179, 3.076, 3.269], [8.716, 0.0, 5.448], [6.537, 7.684, 5.448], [8.716, 6.152, 5.448], [6.537, 1.532, 5.448], [4.358, 0.0, 5.448], [2.179, 7.684, 5.448], [4.358, 6.152, 5.448], [2.179, 1.532, 5.448], [8.678, 10.704, 7.539], [2.18, 9.298, 7.56], [6.55, 3.107, 7.584], [4.426, 10.724, 7.611], [2.208, 3.114, 7.612], [0.012, 4.621, 7.678], [4.351, 4.664, 7.689], [6.532, 9.11, 7.678], [0.21, 0.051, 9.551], [6.699, 1.45, 9.67], [2.367, 1.519, 9.75], [4.491, 12.227, 9.791], [4.003, 6.242, 9.842], [6.344, 7.553, 9.869], [2.155, 8.12, 9.898], [8.154, 5.563, 10.114], [7.136, 3.49, 11.586], [0.243, 10.929, 11.759], [0.677, 6.742, 11.859], [7.47, 8.689, 12.026], [3.012, 5.132, 12.184], [2.663, 9.126, 12.315], [2.679, 1.344, 12.402], [4.606, 11.372, 12.433], [5.384, 7.299, 13.311], [5.101, 3.163, 13.312], [2.167, 11.384, 13.692], [2.258, 3.198, 13.949], [2.131, 7.255, 13.942], [0.718, 1.157, 14.032], [8.017, 7.304, 14.03], [8.048, 3.15, 14.083], [0.722, 5.16, 14.116], [0.75, 9.292, 14.16], [4.262, 9.368, 14.252], [4.333, 1.022, 14.301], [8.102, 11.378, 14.22], [6.659, 1.067, 14.31], [4.324, 5.288, 14.424], [6.642, 5.207, 14.365], [6.572, 9.416, 14.483], [3.678, 11.364, 15.684], [3.703, 3.146, 15.76], [3.703, 7.311, 15.755], [6.013, 3.165, 15.822], [6.038, 7.267, 15.9], [6.038, 11.396, 15.925], [2.049, 1.082, 15.982], [2.08, 9.341, 16.035], [2.05, 5.234, 16.057], [0.658, 7.262, 16.203], [8.024, 5.214, 16.215], [0.67, 3.166, 16.211], [8.008, 1.146, 16.232], [8.036, 9.307, 16.264], [0.645, 11.384, 16.304], [4.557, 9.342, 17.0], [4.528, 1.108, 17.027], [4.516, 5.216, 17.088], [2.661, 11.378, 17.805], [2.583, 3.149, 17.823], [2.601, 7.289, 17.83], [6.603, 9.298, 18.238], [6.608, 1.141, 18.197], [6.617, 5.223, 18.197], [7.886, 11.366, 18.206], [7.943, 3.182, 18.186], [7.937, 7.267, 18.184], [0.99, 9.356, 18.512], [0.952, 1.082, 18.489], [0.968, 5.229, 18.51], [5.236, 11.369, 18.644], [5.218, 3.159, 18.62], [5.212, 7.277, 18.622], [3.345, 9.331, 19.055], [3.284, 1.122, 19.064], [3.265, 5.214, 19.089], [0.954, 11.382, 19.9], [0.896, 3.156, 19.913], [0.884, 7.285, 19.925], [7.782, 9.31, 20.315], [7.738, 1.119, 20.31], [7.761, 5.233, 20.3], [3.312, 11.375, 20.465], [3.283, 3.167, 20.47], [3.284, 7.278, 20.465], [5.068, 9.317, 20.78], [5.047, 1.122, 20.73], [5.028, 5.225, 20.754], [6.401, 11.366, 20.782], [6.393, 3.188, 20.744], [6.435, 7.264, 20.693], [1.663, 9.312, 21.168], [1.622, 1.135, 21.169], [1.641, 5.222, 21.152], [8.508, 11.387, 21.962], [8.484, 3.15, 22.022], [8.504, 7.282, 22.088]]}, "structure_relaxed_in_r2scan": {"lattice_angstrom": [[8.716, 0.0, 0.0], [0.0, 12.304, 0.0], [-3.397, 1.994, 41.246]], "species": ["Si", "Ru", "Ru", "Ru", "Si", "Si", "Ru", "Ru", "Ru", "Ru", "Ru", "Ru", "Si", "Si", "Si", "Si", "Si", "Si", "Ru", "Ru", "Si", "Ru", "Ru", "Si", "Si", "Ru", "Ru", "Ru", "Al", "Ru", "Ru", "Ru", "Al", "Sb", "Al", "Ru", "Al", "Al", "Sb", "Sb", "Sb", "Ga", "Sb", "Sb", "Ga", "Sb", "Sb", "Ga", "Ga", "Sb", "Al", "Sb", "Al", "Al", "Al", "Sb", "Sb", "Sb", "Sb", "Ga", "Sb", "Ga", "Sb", "Ga", "Ga", "Sb", "Al", "Sb", "Al", "Sb", "Al", "Sb", "Al", "Ga", "Sb", "Ga", "Sb", "Ga", "Sb", "Ga", "Sb", "Sb", "Al", "Sb", "Al", "Sb", "Al", "Sb", "Al", "Ga", "Sb", "Ga", "Sb", "Ga", "Sb", "Ga", "Sb", "Sb", "Al", "Sb", "Al", "Sb", "Al", "Sb", "Al", "Ga", "Sb", "Ga", "Sb", "Ga", "Sb", "Ga", "Sb", "Sb", "Al", "Al", "Sb", "Al", "Sb", "Sb", "Al", "Ga", "Sb", "Sb", "Ga", "Ga", "Sb", "Sb", "Ga", "Sb", "Sb", "Ga", "Al", "Sb", "Al", "Al", "Sb", "Ga", "Al", "Ru", "Ru", "Ru", "Si", "Ru", "Ru", "Si", "Si", "Ru", "Ru", "Ru", "Si", "Ru", "Si", "Si", "Si", "Si", "Si", "Ru", "Ru", "Ru", "Ru", "Ru", "Ru", "Si", "Ru", "Si", "Ru", "Ru", "Si", "Ru", "Ru", "Ru", "Ru", "Ru", "Ru", "Si", "Si", "Si", "Ru", "Ru", "Ru", "Ru", "Ru", "Ru", "Ru", "Ru", "Ru", "Si", "Si", "Si", "Si", "Si", "Si", "Ru", "Ru", "Ru", "Ru", "Ru", "Ru", "Ru", "Ru", "Ru", "Si", "Si", "Si", "Ru", "Ru", "Ru", "Ru", "Ru", "Ru"], "cartesian_positions_angstrom": [[6.963, 11.45, -18.519], [8.349, 9.387, -18.484], [8.47, 5.312, -18.533], [8.326, 1.162, -18.494], [7.066, 7.32, -18.467], [7.109, 3.241, -18.341], [1.554, 3.185, -18.404], [1.646, 7.532, -18.245], [1.449, 11.406, -18.326], [5.674, 5.26, -18.342], [5.655, 9.361, -18.299], [5.587, 1.232, -18.243], [3.833, 11.49, -17.976], [3.952, 3.301, -17.956], [3.981, 7.225, -17.951], [1.679, 5.284, -17.212], [1.512, 1.239, -17.093], [1.191, 9.523, -16.643], [8.241, 11.372, -16.408], [3.542, 9.29, -16.675], [7.152, 5.354, -16.445], [8.535, 7.349, -16.351], [8.554, 3.132, -16.207], [6.94, 9.319, -16.23], [6.924, 1.163, -16.241], [5.394, 11.416, -16.231], [5.614, 7.296, -16.277], [5.708, 3.316, -16.206], [4.084, 1.359, -16.03], [2.766, 3.729, -15.831], [2.694, 6.887, -15.793], [2.339, 11.779, -15.72], [0.754, 5.267, -14.808], [4.531, 5.283, -14.687], [1.659, 1.857, -14.659], [2.204, 9.152, -14.378], [4.701, 8.468, -14.372], [8.748, 7.98, -14.023], [4.113, 11.072, -13.95], [0.453, 11.102, -13.976], [7.178, 3.454, -13.93], [8.901, 5.854, -12.277], [6.596, 7.902, -12.233], [2.281, 7.746, -12.072], [4.496, 6.134, -12.08], [6.567, 1.434, -11.926], [2.114, 1.708, -11.956], [4.247, 0.151, -11.74], [0.074, 0.052, -11.685], [8.697, 4.708, -9.86], [6.57, 9.225, -9.882], [4.432, 4.657, -9.843], [2.248, 9.181, -9.814], [6.582, 3.068, -9.827], [2.181, 3.222, -9.788], [4.386, 10.773, -9.725], [0.061, 10.697, -9.685], [2.202, 1.572, -7.656], [6.541, 7.714, -7.656], [8.714, 6.186, -7.63], [2.208, 7.666, -7.621], [4.394, 6.154, -7.63], [6.569, 1.547, -7.627], [0.032, 12.324, -7.593], [4.382, 0.032, -7.591], [8.716, 10.772, -5.448], [6.537, 9.228, -5.448], [8.716, 4.62, -5.448], [6.537, 3.076, -5.448], [4.358, 10.772, -5.448], [2.179, 9.228, -5.448], [4.358, 4.62, -5.448], [2.179, 3.076, -5.448], [8.716, 0.0, -3.269], [6.537, 7.684, -3.269], [8.716, 6.152, -3.269], [6.537, 1.532, -3.269], [4.358, 0.0, -3.269], [2.179, 7.684, -3.269], [4.358, 6.152, -3.269], [2.179, 1.532, -3.269], [8.716, 10.772, -1.09], [6.537, 9.228, -1.09], [8.716, 4.62, -1.09], [6.537, 3.076, -1.09], [4.358, 10.772, -1.09], [2.179, 9.228, -1.09], [4.358, 4.62, -1.09], [2.179, 3.076, -1.09], [8.716, 0.0, 1.09], [6.537, 7.684, 1.09], [8.716, 6.152, 1.09], [6.537, 1.532, 1.09], [4.358, 0.0, 1.09], [2.179, 7.684, 1.09], [4.358, 6.152, 1.09], [2.179, 1.532, 1.09], [8.716, 10.772, 3.269], [6.537, 9.228, 3.269], [8.716, 4.62, 3.269], [6.537, 3.076, 3.269], [4.358, 10.772, 3.269], [2.179, 9.228, 3.269], [4.358, 4.62, 3.269], [2.179, 3.076, 3.269], [8.716, 0.0, 5.448], [6.537, 7.684, 5.448], [8.716, 6.152, 5.448], [6.537, 1.532, 5.448], [4.358, 0.0, 5.448], [2.179, 7.684, 5.448], [4.358, 6.152, 5.448], [2.179, 1.532, 5.448], [8.706, 10.713, 7.543], [2.198, 9.276, 7.584], [6.547, 3.1, 7.593], [4.435, 10.712, 7.589], [2.22, 3.108, 7.624], [0.017, 4.621, 7.677], [4.355, 4.674, 7.679], [6.553, 9.12, 7.666], [0.221, 0.059, 9.563], [6.69, 1.427, 9.667], [2.388, 1.51, 9.778], [4.489, 12.19, 9.779], [4.03, 6.254, 9.833], [6.382, 7.549, 9.836], [2.194, 8.142, 9.968], [8.148, 5.502, 10.139], [7.0, 3.479, 11.566], [0.23, 10.92, 11.75], [0.711, 6.677, 11.853], [7.558, 8.673, 11.959], [3.016, 5.133, 12.19], [2.687, 9.16, 12.378], [2.711, 1.378, 12.429], [4.551, 11.397, 12.457], [5.402, 7.319, 13.332], [5.047, 3.169, 13.333], [2.166, 11.421, 13.7], [2.248, 3.226, 13.966], [2.148, 7.271, 13.982], [0.729, 1.208, 14.01], [8.034, 7.315, 13.988], [8.018, 3.174, 14.069], [0.724, 5.177, 14.13], [0.741, 9.293, 14.148], [4.328, 9.392, 14.289], [4.35, 1.021, 14.322], [8.142, 11.412, 14.237], [6.673, 1.061, 14.304], [4.331, 5.319, 14.425], [6.637, 5.223, 14.336], [6.638, 9.478, 14.401], [3.651, 11.384, 15.705], [3.692, 3.163, 15.791], [3.695, 7.333, 15.79], [6.008, 3.174, 15.834], [6.028, 7.307, 15.87], [6.014, 11.41, 15.903], [2.031, 1.104, 15.981], [2.06, 9.366, 16.028], [2.036, 5.247, 16.073], [0.63, 7.273, 16.193], [7.989, 5.241, 16.201], [0.629, 3.193, 16.199], [7.994, 1.165, 16.236], [8.013, 9.319, 16.254], [0.615, 11.402, 16.358], [4.544, 9.37, 17.059], [4.5, 1.126, 17.081], [4.507, 5.234, 17.101], [2.621, 11.395, 17.825], [2.53, 3.159, 17.835], [2.54, 7.323, 17.843], [6.616, 9.311, 18.245], [6.61, 1.173, 18.207], [6.619, 5.231, 18.208], [7.862, 11.39, 18.242], [7.932, 3.199, 18.2], [7.914, 7.279, 18.219], [0.966, 9.373, 18.512], [0.935, 1.099, 18.486], [0.954, 5.249, 18.51], [5.236, 11.401, 18.63], [5.204, 3.184, 18.619], [5.188, 7.29, 18.582], [3.333, 9.35, 19.101], [3.265, 1.133, 19.104], [3.267, 5.241, 19.105], [0.982, 11.402, 19.88], [0.891, 3.18, 19.924], [0.914, 7.288, 19.917], [7.783, 9.379, 20.356], [7.747, 1.142, 20.35], [7.76, 5.208, 20.324], [3.347, 11.361, 20.49], [3.285, 3.213, 20.49], [3.314, 7.307, 20.476], [5.111, 9.341, 20.778], [5.023, 1.144, 20.754], [5.036, 5.249, 20.795], [6.385, 11.42, 20.797], [6.362, 3.19, 20.751], [6.43, 7.274, 20.605], [1.674, 9.329, 21.174], [1.666, 1.148, 21.175], [1.686, 5.244, 21.178], [8.53, 11.417, 21.947], [8.46, 3.168, 22.018], [8.43, 7.305, 22.004]]}}, {"contact_face": "(010)", "contact_strains_percent": [2.0, 1.4], "area_angstrom2": 80.4, "formula": "Al23Ga18Ru56Sb39Si28", "electron_barrier_eV": 0.4, "hole_barrier_eV": 0.45, "interface_energy_J_per_m2": 0.89, "rough_electron_barriers_at_the_semiconductors_upper_and_lower_faces_from_the_field_in_its_middle_eV": [0.59, 0.21], "k_mesh": [4, 4, 1], "largest_force_eV_per_angstrom": 0.11, "relaxation_settled": true, "thickest_mixed_layer_angstrom": 0.0, "contact_atoms": 84, "contact_atoms_over_3.6_angstrom_from_the_semiconductors": 59, "structure_from_the_learned_potential": {"lattice_angstrom": [[4.358, 6.152, 0.0], [-8.716, 6.152, 0.0], [-0.579, -3.998, 42.301]], "species": ["Ru", "Ru", "Ru", "Ru", "Ru", "Ru", "Ru", "Ru", "Si", "Si", "Si", "Si", "Si", "Si", "Si", "Ru", "Si", "Ru", "Ru", "Ru", "Ru", "Ru", "Ru", "Ru", "Al", "Sb", "Al", "Al", "Sb", "Sb", "Sb", "Sb", "Sb", "Ga", "Ga", "Ga", "Al", "Al", "Al", "Sb", "Sb", "Sb", "Sb", "Sb", "Sb", "Ga", "Ga", "Ga", "Sb", "Al", "Sb", "Al", "Sb", "Al", "Ga", "Sb", "Ga", "Sb", "Ga", "Sb", "Sb", "Al", "Sb", "Al", "Sb", "Al", "Ga", "Sb", "Ga", "Sb", "Ga", "Sb", "Sb", "Al", "Sb", "Al", "Sb", "Al", "Ga", "Sb", "Ga", "Sb", "Ga", "Sb", "Al", "Sb", "Al", "Sb", "Sb", "Al", "Ga", "Sb", "Sb", "Ga", "Sb", "Ga", "Sb", "Sb", "Sb", "Al", "Al", "Al", "Al", "Al", "Ru", "Ru", "Ru", "Ru", "Ru", "Ru", "Ru", "Si", "Si", "Si", "Ru", "Si", "Si", "Si", "Ru", "Ru", "Ru", "Si", "Ru", "Si", "Ru", "Ru", "Ru", "Ru", "Si", "Si", "Ru", "Ru", "Ru", "Ru", "Si", "Si", "Ru", "Ru", "Ru", "Ru", "Ru", "Ru", "Ru", "Ru", "Si", "Si", "Ru", "Ru", "Ru", "Ru", "Si", "Si", "Si", "Si", "Ru", "Ru", "Ru", "Ru", "Si", "Si", "Ru", "Ru", "Ru", "Ru"], "cartesian_positions_angstrom": [[-6.734, 6.058, -18.503], [0.027, 1.777, -18.428], [-1.456, 5.409, -18.292], [-2.172, 9.36, -18.281], [2.406, 5.874, -18.263], [-2.512, 2.715, -18.202], [-5.98, 8.909, -18.275], [-4.255, 4.933, -18.201], [-4.317, 10.714, -18.28], [-3.974, 7.513, -18.212], [0.647, 4.264, -18.283], [-0.443, 7.727, -18.198], [-2.671, 4.459, -16.408], [1.355, 2.069, -16.44], [-6.397, 4.644, -16.398], [-2.604, 6.914, -16.408], [2.633, 7.46, -16.412], [-8.505, 6.04, -16.385], [-0.527, 3.559, -16.324], [0.412, 6.41, -16.333], [-5.476, 6.85, -16.293], [-4.034, 9.355, -16.12], [-0.26, 9.258, -16.094], [2.195, 4.367, -15.906], [-2.143, 8.568, -14.611], [-4.19, 5.469, -14.537], [-5.817, 8.487, -14.46], [0.877, 7.946, -14.437], [0.223, 4.843, -14.223], [-4.578, 11.016, -14.156], [-2.212, 1.602, -12.058], [-2.124, 7.754, -12.015], [-6.488, 7.721, -11.992], [-4.291, 6.211, -11.901], [-0.004, 0.088, -11.88], [0.018, 6.137, -11.833], [-2.168, 9.255, -9.822], [-2.205, 3.07, -9.825], [-6.515, 9.242, -9.807], [-4.343, 4.616, -9.804], [-4.352, 10.787, -9.775], [-0.01, 4.561, -9.741], [-2.172, 7.708, -7.647], [2.176, 7.689, -7.644], [-6.524, 7.696, -7.636], [-4.344, 6.167, -7.615], [-4.353, 12.326, -7.599], [-0.004, 6.161, -7.606], [-4.358, 4.62, -5.448], [-2.179, 9.228, -5.448], [-4.358, 10.772, -5.448], [2.179, 3.076, -5.448], [0.0, 4.62, -5.448], [-2.179, 3.076, -5.448], [-4.358, 6.152, -3.269], [-2.179, 7.684, -3.269], [4.358, 6.152, -3.269], [-6.537, 7.684, -3.269], [0.0, 6.152, -3.269], [2.179, 7.684, -3.269], [-4.358, 4.62, -1.09], [-2.179, 9.228, -1.09], [-4.358, 10.772, -1.09], [2.179, 3.076, -1.09], [0.0, 4.62, -1.09], [-2.179, 3.076, -1.09], [-4.358, 6.152, 1.09], [-2.179, 7.684, 1.09], [4.358, 6.152, 1.09], [-6.537, 7.684, 1.09], [0.0, 6.152, 1.09], [2.179, 7.684, 1.09], [-4.358, 4.62, 3.269], [-2.179, 9.228, 3.269], [-4.358, 10.772, 3.269], [2.179, 3.076, 3.269], [0.0, 4.62, 3.269], [-2.179, 3.076, 3.269], [-4.358, 6.152, 5.448], [-2.179, 7.684, 5.448], [4.358, 6.152, 5.448], [-6.537, 7.684, 5.448], [0.0, 6.152, 5.448], [2.179, 7.684, 5.448], [2.14, 3.209, 7.506], [-4.301, 10.703, 7.546], [-2.187, 3.097, 7.624], [-4.406, 4.564, 7.635], [-0.048, 4.666, 7.666], [-2.17, 9.114, 7.7], [0.093, 0.134, 9.494], [-6.498, 7.84, 9.637], [2.199, 7.619, 9.725], [-4.398, 6.109, 9.772], [-2.149, 7.539, 9.885], [0.15, 5.925, 10.031], [-1.479, 4.405, 11.915], [-4.019, 11.238, 11.888], [-4.566, 3.551, 12.079], [-5.218, 6.296, 12.209], [-3.077, 8.524, 12.243], [-7.001, 8.25, 12.245], [-1.653, 1.6, 12.355], [1.109, 5.14, 12.485], [-0.057, 2.815, 13.749], [3.054, 5.848, 13.874], [-7.196, 6.333, 13.935], [-2.803, 3.328, 14.058], [-4.882, 7.992, 14.03], [-0.795, 5.544, 14.143], [-1.235, 8.632, 14.216], [-2.827, 6.687, 14.26], [2.215, 3.639, 14.216], [0.992, 7.116, 14.324], [-4.741, 5.159, 14.309], [-3.27, 10.023, 14.274], [-0.777, 3.818, 15.946], [0.116, 0.077, 15.991], [-7.257, 8.335, 16.032], [-4.899, 10.025, 16.039], [-1.718, 1.579, 15.998], [-4.318, 3.42, 16.116], [1.36, 5.058, 16.028], [-5.321, 6.808, 16.124], [-2.652, 5.311, 16.202], [-6.528, 4.558, 16.199], [-3.047, 8.072, 16.267], [-0.434, 7.091, 16.336], [-2.363, 6.698, 18.15], [1.701, 3.676, 18.017], [-2.839, 3.295, 18.023], [-7.2, 6.406, 18.121], [-0.604, 4.966, 18.089], [-5.169, 8.225, 18.08], [1.137, 6.954, 18.088], [-3.478, 10.045, 18.135], [-1.244, 8.979, 18.124], [3.176, 5.733, 18.031], [-4.658, 5.399, 18.085], [-0.343, 2.252, 18.193], [1.376, 5.047, 20.097], [-3.043, 8.052, 20.025], [-2.154, 1.551, 20.122], [-6.452, 4.487, 20.047], [-4.215, 3.354, 20.05], [-0.037, 0.368, 20.012], [-0.494, 7.02, 20.026], [-4.854, 10.117, 20.127], [-2.616, 5.214, 20.045], [-7.052, 8.477, 20.066], [-0.721, 3.669, 20.146], [-5.291, 6.718, 20.008], [-2.526, 6.67, 21.981], [1.859, 3.592, 22.108], [-2.85, 3.347, 22.148], [-7.227, 6.425, 21.832], [-0.666, 5.117, 22.104], [-5.044, 8.09, 21.971], [0.912, 7.036, 22.084], [-3.353, 10.066, 22.033], [-1.168, 8.896, 21.996], [3.082, 5.84, 22.046], [-4.686, 5.338, 21.951], [-0.311, 2.308, 22.124]]}, "structure_relaxed_in_r2scan": {"lattice_angstrom": [[4.358, 6.152, 0.0], [-8.716, 6.152, 0.0], [-0.567, -4.023, 42.304]], "species": ["Ru", "Ru", "Ru", "Ru", "Ru", "Ru", "Ru", "Ru", "Si", "Si", "Si", "Si", "Si", "Si", "Si", "Ru", "Si", "Ru", "Ru", "Ru", "Ru", "Ru", "Ru", "Ru", "Al", "Sb", "Al", "Al", "Sb", "Sb", "Sb", "Sb", "Sb", "Ga", "Ga", "Ga", "Al", "Al", "Al", "Sb", "Sb", "Sb", "Sb", "Sb", "Sb", "Ga", "Ga", "Ga", "Sb", "Al", "Sb", "Al", "Sb", "Al", "Ga", "Sb", "Ga", "Sb", "Ga", "Sb", "Sb", "Al", "Sb", "Al", "Sb", "Al", "Ga", "Sb", "Ga", "Sb", "Ga", "Sb", "Sb", "Al", "Sb", "Al", "Sb", "Al", "Ga", "Sb", "Ga", "Sb", "Ga", "Sb", "Al", "Sb", "Al", "Sb", "Sb", "Al", "Ga", "Sb", "Sb", "Ga", "Sb", "Ga", "Sb", "Sb", "Sb", "Al", "Al", "Al", "Al", "Al", "Ru", "Ru", "Ru", "Ru", "Ru", "Ru", "Ru", "Si", "Si", "Si", "Ru", "Si", "Si", "Si", "Ru", "Ru", "Ru", "Si", "Ru", "Si", "Ru", "Ru", "Ru", "Ru", "Si", "Si", "Ru", "Ru", "Ru", "Ru", "Si", "Si", "Ru", "Ru", "Ru", "Ru", "Ru", "Ru", "Ru", "Ru", "Si", "Si", "Ru", "Ru", "Ru", "Ru", "Si", "Si", "Si", "Si", "Ru", "Ru", "Ru", "Ru", "Si", "Si", "Ru", "Ru", "Ru", "Ru"], "cartesian_positions_angstrom": [[-6.717, 6.07, -18.484], [0.078, 1.799, -18.413], [-1.427, 5.413, -18.267], [-2.18, 9.399, -18.316], [2.407, 5.903, -18.234], [-2.497, 2.709, -18.193], [-5.914, 8.885, -18.293], [-4.221, 4.958, -18.24], [-4.309, 10.766, -18.277], [-3.938, 7.524, -18.195], [0.672, 4.257, -18.272], [-0.468, 7.743, -18.193], [-2.669, 4.436, -16.423], [1.416, 2.12, -16.45], [-6.447, 4.664, -16.407], [-2.637, 6.85, -16.367], [2.602, 7.454, -16.421], [-8.51, 6.119, -16.364], [-0.538, 3.52, -16.323], [0.38, 6.437, -16.326], [-5.478, 6.832, -16.286], [-4.038, 9.405, -16.135], [-0.284, 9.309, -16.115], [2.176, 4.39, -15.887], [-2.152, 8.554, -14.645], [-4.188, 5.453, -14.534], [-5.791, 8.496, -14.471], [0.89, 7.988, -14.483], [0.168, 4.873, -14.233], [-4.619, 11.054, -14.168], [-2.236, 1.581, -12.071], [-2.13, 7.743, -12.025], [-6.484, 7.697, -12.009], [-4.283, 6.185, -11.896], [-0.013, 0.082, -11.875], [0.004, 6.128, -11.825], [-2.175, 9.246, -9.828], [-2.212, 3.047, -9.828], [-6.514, 9.224, -9.817], [-4.346, 4.612, -9.789], [-4.356, 10.791, -9.767], [-0.014, 4.548, -9.741], [-2.172, 7.698, -7.646], [2.172, 7.673, -7.64], [-6.524, 7.687, -7.636], [-4.345, 6.158, -7.615], [-4.353, 12.318, -7.597], [-0.007, 6.144, -7.611], [-4.358, 4.62, -5.448], [-2.179, 9.228, -5.448], [-4.358, 10.772, -5.448], [2.179, 3.076, -5.448], [0.0, 4.62, -5.448], [-2.179, 3.076, -5.448], [-4.358, 6.152, -3.269], [-2.179, 7.684, -3.269], [4.358, 6.152, -3.269], [-6.537, 7.684, -3.269], [0.0, 6.152, -3.269], [2.179, 7.684, -3.269], [-4.358, 4.62, -1.09], [-2.179, 9.228, -1.09], [-4.358, 10.772, -1.09], [2.179, 3.076, -1.09], [0.0, 4.62, -1.09], [-2.179, 3.076, -1.09], [-4.358, 6.152, 1.09], [-2.179, 7.684, 1.09], [4.358, 6.152, 1.09], [-6.537, 7.684, 1.09], [0.0, 6.152, 1.09], [2.179, 7.684, 1.09], [-4.358, 4.62, 3.269], [-2.179, 9.228, 3.269], [-4.358, 10.772, 3.269], [2.179, 3.076, 3.269], [0.0, 4.62, 3.269], [-2.179, 3.076, 3.269], [-4.358, 6.152, 5.448], [-2.179, 7.684, 5.448], [4.358, 6.152, 5.448], [-6.537, 7.684, 5.448], [0.0, 6.152, 5.448], [2.179, 7.684, 5.448], [2.142, 3.222, 7.504], [-4.304, 10.724, 7.547], [-2.207, 3.107, 7.625], [-4.41, 4.606, 7.639], [-0.055, 4.671, 7.634], [-2.164, 9.137, 7.683], [0.083, 0.136, 9.516], [-6.524, 7.864, 9.649], [2.176, 7.616, 9.73], [-4.42, 6.126, 9.805], [-2.165, 7.565, 9.868], [0.112, 5.927, 9.99], [-1.411, 4.39, 11.868], [-4.018, 11.259, 11.912], [-4.549, 3.498, 12.104], [-5.144, 6.255, 12.247], [-3.073, 8.55, 12.24], [-6.957, 8.208, 12.278], [-1.653, 1.628, 12.355], [1.091, 5.161, 12.511], [-0.038, 2.832, 13.733], [3.042, 5.889, 13.901], [-7.219, 6.351, 13.978], [-2.81, 3.354, 14.068], [-4.86, 7.987, 14.044], [-0.815, 5.541, 14.146], [-1.273, 8.589, 14.225], [-2.862, 6.621, 14.278], [2.265, 3.655, 14.203], [0.939, 7.141, 14.275], [-4.778, 5.129, 14.362], [-3.204, 10.058, 14.287], [-0.738, 3.775, 15.94], [0.038, 0.223, 15.993], [-7.139, 8.351, 16.034], [-4.83, 10.064, 16.024], [-1.967, 1.583, 16.067], [-4.245, 3.293, 16.108], [1.384, 5.05, 16.02], [-5.305, 6.759, 16.126], [-2.651, 5.233, 16.212], [-6.465, 4.472, 16.252], [-3.04, 8.047, 16.292], [-0.449, 7.008, 16.337], [-2.374, 6.669, 18.146], [1.727, 3.68, 18.026], [-2.841, 3.351, 18.122], [-7.226, 6.416, 18.062], [-0.577, 4.968, 18.103], [-5.165, 8.195, 18.059], [1.11, 7.008, 18.122], [-3.492, 10.036, 18.136], [-1.193, 8.973, 18.128], [3.162, 5.756, 18.012], [-4.672, 5.403, 18.122], [-0.359, 2.28, 18.102], [1.387, 5.014, 20.105], [-3.015, 8.049, 20.017], [-2.078, 1.487, 20.116], [-6.511, 4.51, 20.04], [-4.25, 3.407, 20.088], [0.016, 0.231, 20.015], [-0.452, 7.031, 20.08], [-4.88, 10.058, 20.087], [-2.568, 5.244, 20.082], [-7.088, 8.435, 20.045], [-0.733, 3.617, 20.137], [-5.253, 6.75, 20.01], [-2.431, 6.712, 21.985], [1.818, 3.56, 22.106], [-2.85, 3.344, 22.142], [-7.207, 6.435, 21.876], [-0.634, 5.068, 22.115], [-5.053, 8.105, 21.981], [0.976, 7.032, 22.077], [-3.392, 10.086, 22.017], [-1.192, 8.968, 22.022], [3.126, 5.805, 22.052], [-4.668, 5.379, 21.934], [-0.325, 2.27, 22.137]]}}, {"contact_face": "(001)", "contact_strains_percent": [1.4, -5.9], "area_angstrom2": 80.4, "formula": "Al22Ga19Ru61Sb39Si32", "electron_barrier_eV": 0.48, "hole_barrier_eV": 0.37, "interface_energy_J_per_m2": 0.81, "k_mesh": [4, 4, 1], "largest_force_eV_per_angstrom": 0.085, "relaxation_settled": true, "thickest_mixed_layer_angstrom": 0.4, "contact_atoms": 93, "contact_atoms_over_3.6_angstrom_from_the_semiconductors": 60, "structure_from_the_learned_potential": {"lattice_angstrom": [[4.358, 6.152, 0.0], [-8.716, 6.152, 0.0], [0.938, -4.463, 42.787]], "species": ["Ru", "Ru", "Ru", "Ru", "Si", "Si", "Si", "Si", "Ru", "Ru", "Ru", "Ru", "Ru", "Si", "Ru", "Si", "Ru", "Si", "Ru", "Si", "Ru", "Al", "Al", "Ru", "Ru", "Sb", "Sb", "Al", "Sb", "Al", "Sb", "Sb", "Ga", "Ga", "Ga", "Sb", "Sb", "Sb", "Al", "Al", "Sb", "Al", "Sb", "Sb", "Ga", "Ga", "Ga", "Sb", "Sb", "Al", "Sb", "Al", "Sb", "Al", "Ga", "Sb", "Ga", "Sb", "Ga", "Sb", "Sb", "Al", "Sb", "Al", "Sb", "Al", "Ga", "Sb", "Ga", "Sb", "Ga", "Sb", "Sb", "Al", "Sb", "Al", "Sb", "Al", "Ga", "Sb", "Ga", "Sb", "Ga", "Sb", "Sb", "Al", "Sb", "Al", "Sb", "Al", "Sb", "Ga", "Ga", "Ga", "Sb", "Sb", "Sb", "Ga", "Al", "Sb", "Sb", "Ru", "Al", "Al", "Ru", "Si", "Ru", "Si", "Ru", "Si", "Si", "Ru", "Ru", "Ru", "Ru", "Ru", "Ru", "Si", "Si", "Si", "Si", "Ru", "Ru", "Ru", "Ru", "Ru", "Ru", "Ru", "Ru", "Si", "Si", "Si", "Si", "Ru", "Ru", "Ru", "Ru", "Ru", "Ru", "Ru", "Ru", "Si", "Si", "Si", "Si", "Ru", "Ru", "Ru", "Ru", "Ru", "Ru", "Ru", "Ru", "Si", "Si", "Si", "Si", "Ru", "Ru", "Ru", "Ru", "Ru", "Ru", "Ru", "Ru", "Si", "Si", "Si", "Si", "Ru", "Ru", "Ru", "Ru"], "cartesian_positions_angstrom": [[-4.237, 10.594, -18.409], [0.19, 7.571, -18.398], [-6.386, 7.586, -18.388], [-2.052, 4.423, -18.37], [2.235, 3.751, -17.781], [-4.207, 3.75, -17.728], [-1.827, 6.664, -17.445], [0.354, 0.443, -17.288], [-6.13, 5.126, -17.164], [-3.809, 7.992, -17.229], [-1.628, 1.818, -17.132], [0.204, 5.112, -16.908], [-1.229, 8.723, -16.224], [-3.526, 10.077, -16.223], [0.997, 2.563, -16.117], [0.755, 7.196, -16.104], [2.951, 5.206, -16.066], [-5.713, 7.165, -16.103], [-3.495, 5.42, -16.065], [-1.581, 3.892, -16.025], [-7.592, 6.012, -14.901], [-3.127, 7.686, -14.871], [-0.951, 1.332, -14.804], [-3.099, 2.752, -14.574], [-0.919, 6.57, -14.401], [0.968, 4.672, -14.38], [-5.316, 4.508, -14.28], [-6.816, 8.151, -13.918], [-4.686, 10.206, -13.781], [-2.562, 4.955, -13.691], [-2.365, 7.702, -12.204], [-2.25, 1.76, -12.195], [-0.023, 0.112, -12.156], [0.042, 6.227, -12.083], [-4.392, 5.884, -11.873], [-6.476, 7.502, -11.473], [-0.003, 4.688, -9.891], [-4.355, 10.836, -9.889], [-2.206, 9.227, -9.884], [-2.118, 3.071, -9.842], [-4.34, 4.49, -9.672], [2.197, 3.204, -9.63], [-2.202, 7.7, -7.677], [2.218, 7.683, -7.658], [-0.003, 6.178, -7.651], [-4.34, 12.282, -7.642], [-4.361, 6.161, -7.593], [-6.54, 7.686, -7.572], [-4.358, 4.62, -5.448], [-2.179, 9.228, -5.448], [-4.358, 10.772, -5.448], [2.179, 3.076, -5.448], [0.0, 4.62, -5.448], [-2.179, 3.076, -5.448], [-4.358, 6.152, -3.269], [-2.179, 7.684, -3.269], [4.358, 6.152, -3.269], [-6.537, 7.684, -3.269], [0.0, 6.152, -3.269], [2.179, 7.684, -3.269], [-4.358, 4.62, -1.09], [-2.179, 9.228, -1.09], [-4.358, 10.772, -1.09], [2.179, 3.076, -1.09], [0.0, 4.62, -1.09], [-2.179, 3.076, -1.09], [-4.358, 6.152, 1.09], [-2.179, 7.684, 1.09], [4.358, 6.152, 1.09], [-6.537, 7.684, 1.09], [0.0, 6.152, 1.09], [2.179, 7.684, 1.09], [-4.358, 4.62, 3.269], [-2.179, 9.228, 3.269], [-4.358, 10.772, 3.269], [2.179, 3.076, 3.269], [0.0, 4.62, 3.269], [-2.179, 3.076, 3.269], [-4.358, 6.152, 5.448], [-2.179, 7.684, 5.448], [4.358, 6.152, 5.448], [-6.537, 7.684, 5.448], [0.0, 6.152, 5.448], [2.179, 7.684, 5.448], [-4.374, 10.762, 7.552], [2.165, 3.131, 7.554], [-4.338, 4.498, 7.56], [-2.213, 9.207, 7.656], [0.007, 4.667, 7.685], [-2.125, 3.03, 7.699], [-6.518, 7.553, 9.584], [4.228, 6.228, 9.63], [-4.334, 6.003, 9.702], [0.004, 6.285, 9.833], [-2.288, 7.741, 9.923], [-2.187, 1.743, 10.104], [-3.926, 10.595, 11.542], [-1.223, 5.121, 11.69], [-5.754, 8.526, 11.884], [-4.317, 4.596, 12.104], [1.765, 4.879, 12.332], [-2.1, 2.974, 12.486], [-1.95, 7.64, 12.689], [-0.033, 1.538, 12.694], [-6.645, 6.234, 12.78], [1.64, 7.405, 13.943], [-4.847, 11.554, 13.954], [-4.777, 7.306, 13.963], [-2.584, 5.49, 13.969], [-0.56, 3.993, 14.023], [-2.638, 10.289, 14.019], [-6.837, 8.898, 14.061], [-0.284, 8.933, 14.038], [1.185, 5.314, 14.859], [-2.872, 8.178, 14.941], [-0.715, 1.931, 15.069], [-5.237, 5.282, 15.05], [-7.403, 6.737, 15.145], [-0.943, 6.839, 15.316], [-3.283, 3.886, 15.652], [-5.567, 10.082, 15.669], [-5.428, 7.758, 16.255], [1.083, 7.718, 16.269], [-3.324, 10.732, 16.264], [-1.105, 4.585, 16.277], [-3.262, 6.127, 16.748], [1.115, 3.125, 16.779], [-1.06, 9.25, 16.747], [3.214, 6.093, 16.791], [-3.188, 8.409, 17.474], [1.079, 5.382, 17.537], [-5.442, 5.388, 17.495], [-1.01, 2.248, 17.538], [-0.896, 6.782, 17.963], [-5.182, 9.804, 18.061], [-3.01, 3.663, 18.055], [-7.452, 6.792, 17.891], [-4.773, 7.221, 18.854], [-0.445, 4.149, 18.884], [-2.604, 10.294, 18.853], [1.746, 7.232, 18.88], [-2.489, 5.624, 19.258], [-6.853, 8.649, 19.252], [-0.319, 8.66, 19.264], [-4.643, 11.761, 19.259], [-2.429, 7.874, 20.11], [1.95, 4.774, 20.047], [-4.593, 4.774, 20.037], [-0.24, 1.707, 20.092], [-0.234, 6.317, 20.586], [-4.595, 9.401, 20.623], [-2.414, 3.245, 20.64], [-6.772, 6.317, 20.524], [-4.676, 7.152, 21.41], [-0.289, 4.039, 21.403], [-2.5, 10.214, 21.412], [1.895, 7.132, 21.405], [-2.616, 5.71, 21.786], [-6.95, 8.736, 21.797], [-0.447, 8.762, 21.797], [-4.766, 11.841, 21.806], [-3.1, 8.334, 22.757], [1.368, 5.182, 22.612], [-5.202, 5.21, 22.602], [-0.875, 2.16, 22.74], [-1.1, 6.924, 23.154], [-5.354, 9.931, 23.152], [-3.187, 3.805, 23.12], [-7.61, 6.91, 23.182], [-5.482, 7.63, 23.93], [-1.028, 4.647, 23.888], [-3.243, 10.814, 23.928], [1.074, 7.646, 23.841]]}, "structure_relaxed_in_r2scan": {"lattice_angstrom": [[4.358, 6.152, 0.0], [-8.716, 6.152, 0.0], [0.942, -4.421, 42.767]], "species": ["Ru", "Ru", "Ru", "Ru", "Si", "Si", "Si", "Si", "Ru", "Ru", "Ru", "Ru", "Ru", "Si", "Ru", "Si", "Ru", "Si", "Ru", "Si", "Ru", "Al", "Al", "Ru", "Ru", "Sb", "Sb", "Al", "Sb", "Al", "Sb", "Sb", "Ga", "Ga", "Ga", "Sb", "Sb", "Sb", "Al", "Al", "Sb", "Al", "Sb", "Sb", "Ga", "Ga", "Ga", "Sb", "Sb", "Al", "Sb", "Al", "Sb", "Al", "Ga", "Sb", "Ga", "Sb", "Ga", "Sb", "Sb", "Al", "Sb", "Al", "Sb", "Al", "Ga", "Sb", "Ga", "Sb", "Ga", "Sb", "Sb", "Al", "Sb", "Al", "Sb", "Al", "Ga", "Sb", "Ga", "Sb", "Ga", "Sb", "Sb", "Al", "Sb", "Al", "Sb", "Al", "Sb", "Ga", "Ga", "Ga", "Sb", "Sb", "Sb", "Ga", "Al", "Sb", "Sb", "Ru", "Al", "Al", "Ru", "Si", "Ru", "Si", "Ru", "Si", "Si", "Ru", "Ru", "Ru", "Ru", "Ru", "Ru", "Si", "Si", "Si", "Si", "Ru", "Ru", "Ru", "Ru", "Ru", "Ru", "Ru", "Ru", "Si", "Si", "Si", "Si", "Ru", "Ru", "Ru", "Ru", "Ru", "Ru", "Ru", "Ru", "Si", "Si", "Si", "Si", "Ru", "Ru", "Ru", "Ru", "Ru", "Ru", "Ru", "Ru", "Si", "Si", "Si", "Si", "Ru", "Ru", "Ru", "Ru", "Ru", "Ru", "Ru", "Ru", "Si", "Si", "Si", "Si", "Ru", "Ru", "Ru", "Ru"], "cartesian_positions_angstrom": [[-4.265, 10.566, -18.415], [0.168, 7.54, -18.414], [-6.41, 7.566, -18.386], [-2.088, 4.395, -18.379], [2.187, 3.75, -17.796], [-4.264, 3.734, -17.734], [-1.863, 6.636, -17.486], [0.353, 0.42, -17.258], [-6.165, 5.078, -17.147], [-3.817, 7.957, -17.216], [-1.63, 1.799, -17.142], [0.172, 5.09, -16.936], [-1.254, 8.661, -16.234], [-3.58, 10.052, -16.207], [0.983, 2.558, -16.074], [0.75, 7.164, -16.118], [2.927, 5.204, -16.078], [-5.754, 7.121, -16.111], [-3.516, 5.413, -16.105], [-1.599, 3.881, -16.019], [-7.633, 5.974, -14.856], [-3.148, 7.676, -14.851], [-0.98, 1.313, -14.806], [-3.12, 2.746, -14.603], [-0.91, 6.513, -14.41], [0.978, 4.675, -14.373], [-5.358, 4.461, -14.311], [-6.808, 8.104, -13.906], [-4.75, 10.13, -13.761], [-2.643, 4.977, -13.72], [-2.31, 7.696, -12.183], [-2.221, 1.795, -12.194], [0.063, 0.159, -12.277], [0.08, 6.306, -12.065], [-4.346, 5.906, -11.84], [-6.415, 7.522, -11.45], [0.017, 4.706, -9.885], [-4.334, 10.887, -9.929], [-2.21, 9.234, -9.852], [-2.092, 3.08, -9.824], [-4.325, 4.492, -9.652], [2.228, 3.235, -9.625], [-2.191, 7.688, -7.662], [2.23, 7.672, -7.651], [0.01, 6.17, -7.651], [-4.318, 12.281, -7.649], [-4.36, 6.163, -7.589], [-6.528, 7.699, -7.573], [-4.358, 4.62, -5.448], [-2.179, 9.228, -5.448], [-4.358, 10.772, -5.448], [2.179, 3.076, -5.448], [0.0, 4.62, -5.448], [-2.179, 3.076, -5.448], [-4.358, 6.152, -3.269], [-2.179, 7.684, -3.269], [4.358, 6.152, -3.269], [-6.537, 7.684, -3.269], [0.0, 6.152, -3.269], [2.179, 7.684, -3.269], [-4.358, 4.62, -1.09], [-2.179, 9.228, -1.09], [-4.358, 10.772, -1.09], [2.179, 3.076, -1.09], [0.0, 4.62, -1.09], [-2.179, 3.076, -1.09], [-4.358, 6.152, 1.09], [-2.179, 7.684, 1.09], [4.358, 6.152, 1.09], [-6.537, 7.684, 1.09], [0.0, 6.152, 1.09], [2.179, 7.684, 1.09], [-4.358, 4.62, 3.269], [-2.179, 9.228, 3.269], [-4.358, 10.772, 3.269], [2.179, 3.076, 3.269], [0.0, 4.62, 3.269], [-2.179, 3.076, 3.269], [-4.358, 6.152, 5.448], [-2.179, 7.684, 5.448], [4.358, 6.152, 5.448], [-6.537, 7.684, 5.448], [0.0, 6.152, 5.448], [2.179, 7.684, 5.448], [-4.382, 10.77, 7.545], [2.154, 3.125, 7.578], [-4.316, 4.492, 7.54], [-2.218, 9.221, 7.646], [0.0, 4.686, 7.69], [-2.104, 3.014, 7.71], [-6.512, 7.529, 9.604], [4.226, 6.207, 9.637], [-4.3, 6.034, 9.652], [-0.024, 6.303, 9.856], [-2.288, 7.797, 9.937], [-2.167, 1.729, 10.119], [-3.897, 10.582, 11.539], [-1.189, 5.13, 11.739], [-5.744, 8.529, 11.909], [-4.295, 4.611, 12.048], [1.816, 4.869, 12.372], [-2.078, 2.965, 12.5], [-1.871, 7.605, 12.722], [-0.013, 1.542, 12.711], [-6.599, 6.228, 12.767], [1.602, 7.421, 13.981], [-4.807, 11.588, 13.977], [-4.752, 7.275, 13.989], [-2.66, 5.478, 13.97], [-0.576, 4.019, 14.05], [-2.64, 10.291, 14.041], [-6.848, 8.865, 14.09], [-0.256, 8.997, 14.006], [1.188, 5.312, 14.884], [-2.831, 8.165, 14.96], [-0.72, 1.939, 15.067], [-5.279, 5.297, 15.113], [-7.399, 6.738, 15.176], [-0.912, 6.818, 15.27], [-3.333, 3.926, 15.696], [-5.569, 10.096, 15.679], [-5.419, 7.785, 16.278], [1.062, 7.742, 16.284], [-3.34, 10.728, 16.298], [-1.128, 4.614, 16.288], [-3.275, 6.145, 16.802], [1.1, 3.116, 16.781], [-1.075, 9.246, 16.796], [3.228, 6.111, 16.796], [-3.18, 8.405, 17.503], [1.09, 5.374, 17.504], [-5.447, 5.388, 17.526], [-0.999, 2.243, 17.553], [-0.871, 6.775, 17.961], [-5.177, 9.802, 18.072], [-2.981, 3.647, 18.059], [-7.424, 6.779, 17.888], [-4.797, 7.251, 18.869], [-0.445, 4.165, 18.886], [-2.628, 10.305, 18.876], [1.742, 7.224, 18.868], [-2.502, 5.638, 19.233], [-6.893, 8.674, 19.224], [-0.321, 8.672, 19.254], [-4.656, 11.781, 19.246], [-2.4, 7.858, 20.1], [1.976, 4.758, 20.043], [-4.574, 4.765, 20.025], [-0.222, 1.694, 20.082], [-0.216, 6.31, 20.566], [-4.584, 9.385, 20.634], [-2.402, 3.228, 20.628], [-6.745, 6.305, 20.528], [-4.677, 7.156, 21.414], [-0.315, 4.066, 21.409], [-2.529, 10.239, 21.427], [1.876, 7.138, 21.401], [-2.613, 5.713, 21.763], [-6.979, 8.726, 21.781], [-0.47, 8.771, 21.788], [-4.762, 11.865, 21.796], [-3.064, 8.315, 22.746], [1.373, 5.181, 22.598], [-5.182, 5.197, 22.589], [-0.859, 2.149, 22.704], [-1.097, 6.918, 23.175], [-5.377, 9.947, 23.114], [-3.19, 3.806, 23.105], [-7.609, 6.911, 23.233], [-5.455, 7.662, 23.871], [-1.053, 4.631, 23.843], [-3.267, 10.794, 23.886], [1.066, 7.668, 23.806]]}}], "notes_on_the_results": {"notes": ["in 1 of its 3 cells the two crystals have mixed, so the interface isn't abrupt: the barrier there is that of the mixed layer found, and not of the contact's own crystal and face, and the interface energy includes the heat of that reaction, as far as this thin cell and short search let it go", "the search could add or remove atoms at the chemical potentials given, as if from a reservoir, and the interface energy includes what that gained; had the two crystals been their only source, with pure elements left over or the alloy's proportions shifted, the same cells would give 0.94 J/m², or less if those elements reacted in turn"]}, "run_times": ["structure search with the learned potential PET-MAD, 3 runs (164 to 211 atoms): 925 to 1,339 s each on 16 vCPUs (AMD EPYC).", "r²SCAN relaxation in our DFT code (211 atoms): 265 s on 60 vCPUs (AMD EPYC).", "r²SCAN single point in our DFT code (211 atoms): 595 s on 60 vCPUs (Intel Xeon).", "r²SCAN relaxation in our DFT code, 2 runs (164 to 173 atoms): 268 to 1,141 s each on 16 vCPUs (AMD EPYC).", "r²SCAN single point in our DFT code, 2 runs (164 to 173 atoms): 161 to 180 s each on 60 vCPUs (AMD EPYC)."]}